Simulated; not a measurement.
{"series": "The electrode's outermost Ti site at interface 1, in a stack of amorphous HfO₂ between TiN(001) electrodes, by what takes it", "what_changes": "what takes it", "about": "These values are gathered from the members' own records, and the series may have further members that aren't given here. A pair of members is compared in the methods that have both. The methods disagree on it if two put it in opposite orders, each by more than any stated margin, and it's otherwise too close to tell if one is within that margin. Signs are counted likewise. A percentage is null where the mean size is within the margin. Agreement between methods doesn't show that they're right.", "quantities": [{"quantity": "the formation energy at the electrode's Fermi level, with atoms from their elements, in eV", "methods_and_checks": ["Plane-wave PAW DFT, with waves that fade out about a cutoff of 510 eV and end at 561, a shifted 2×2×1 k-mesh and 0.2 eV of Gaussian smearing, extrapolated to none. The meta-GGA r²SCAN relaxed all the atoms, and so did the screened hybrid HSE06 for a defect that was put over 3.5 Å into the oxide. The other values, with the meta-GGA LAK's and the GGA PBEsol's, are single points on r²SCAN's structures. Each functional's last run had a search for lower electronic states, and a free spin unless a note says otherwise. A hybrid gives the oxide the widest gap of these, and is the least suited to the metal. Against 10 measured barriers for electrons, in stacks with stoichiometric interfaces, HSE06 was 1.34 eV off on average (42% of their size), mostly too low. That failed our check, as it did no better between like cases than predicting no change. Against 8 measured barriers for electrons, in stacks with oxidised interfaces, HSE06 was 0.80 eV off on average (25% of their size), mostly too low. That failed our check, as it did no better between like cases than predicting no change. A defect's shift of the barrier had the measured sign in 9 of 9 cases in HSE06, as a median over sites, though 7 of those medians were under 0.1 eV. No formation energy or size of a shift was checked. The cell is neutral, so any charge on the defect comes from the electrodes, whose Fermi level sets it. Every value is for this cell's 8.6 × 10¹³ defects per cm², with no correction to a lone defect. Inside the oxide that density favours smaller charges, lowers a positive defect's levels and raises a negative one's. No value has vibrations or temperature. The site lies in the electrode's outer plane at interface 1, where Ti126 had five N and one O."], "members": [{"member": "Al", "HSE06": 1.53, "LAK": 1.51, "r²SCAN": 1.54, "PBEsol": 1.68}, {"member": "La", "HSE06": 1.64, "LAK": 2.27, "r²SCAN": 1.84, "PBEsol": 1.63}, {"member": "Si", "HSE06": 3.72, "LAK": 3.93, "r²SCAN": 3.81, "PBEsol": 3.5}, {"member": "a vacancy", "HSE06": 4.04, "LAK": 3.63, "r²SCAN": 4.22, "PBEsol": 4.69}], "agreement": {"margin": 0.05, "all methods": {"on_each_member's_sign": {"agree": 4, "disagree": 0}, "on_each_pair's_order": {"agree": 4, "disagree": 1, "too_close_to_tell": 1}}, "LAK against HSE06": {"on_each_member's_sign": {"agree": 4, "disagree": 0}, "on_each_pair's_order": {"agree": 5, "disagree": 1}, "mean_difference": 0.102, "mean_absolute_difference_as_percent_of_the_mean_size": 11.6, "mean_absolute_difference_in_changes_between_members_as_percent_of_their_mean_size": 34.9}, "r²SCAN against HSE06": {"on_each_member's_sign": {"agree": 4, "disagree": 0}, "on_each_pair's_order": {"agree": 6, "disagree": 0}, "mean_difference": 0.12, "mean_absolute_difference_as_percent_of_the_mean_size": 4.4, "mean_absolute_difference_in_changes_between_members_as_percent_of_their_mean_size": 6.9}, "PBEsol against HSE06": {"on_each_member's_sign": {"agree": 4, "disagree": 0}, "on_each_pair's_order": {"agree": 5, "disagree": 0, "too_close_to_tell": 1}, "mean_difference": 0.143, "mean_absolute_difference_as_percent_of_the_mean_size": 9.4, "mean_absolute_difference_in_changes_between_members_as_percent_of_their_mean_size": 28.8}}}, {"quantity": "the shift of the electron barrier at the nearer interface, in eV", "methods_and_checks": ["Plane-wave PAW DFT, with waves that fade out about a cutoff of 510 eV and end at 561, a shifted 2×2×1 k-mesh and 0.2 eV of Gaussian smearing, extrapolated to none. The meta-GGA r²SCAN relaxed all the atoms, and so did the screened hybrid HSE06 for a defect that was put over 3.5 Å into the oxide. The other values, with the meta-GGA LAK's and the GGA PBEsol's, are single points on r²SCAN's structures. Each functional's last run had a search for lower electronic states, and a free spin unless a note says otherwise. A hybrid gives the oxide the widest gap of these, and is the least suited to the metal. Against 10 measured barriers for electrons, in stacks with stoichiometric interfaces, HSE06 was 1.34 eV off on average (42% of their size), mostly too low. That failed our check, as it did no better between like cases than predicting no change. Against 8 measured barriers for electrons, in stacks with oxidised interfaces, HSE06 was 0.80 eV off on average (25% of their size), mostly too low. That failed our check, as it did no better between like cases than predicting no change. A defect's shift of the barrier had the measured sign in 9 of 9 cases in HSE06, as a median over sites, though 7 of those medians were under 0.1 eV. No formation energy or size of a shift was checked. The cell is neutral, so any charge on the defect comes from the electrodes, whose Fermi level sets it. Every value is for this cell's 8.6 × 10¹³ defects per cm², with no correction to a lone defect. Inside the oxide that density favours smaller charges, lowers a positive defect's levels and raises a negative one's. No value has vibrations or temperature. The site lies in the electrode's outer plane at interface 1, where Ti126 had five N and one O."], "members": [{"member": "Al", "HSE06": -0.03, "LAK": -0.03, "r²SCAN": -0.03, "PBEsol": -0.03}, {"member": "La", "HSE06": -0.08, "LAK": -0.08, "r²SCAN": -0.07, "PBEsol": -0.05}, {"member": "Si", "HSE06": -0.09, "LAK": -0.09, "r²SCAN": -0.08, "PBEsol": -0.07}, {"member": "a vacancy", "HSE06": 0.15, "LAK": 0.15, "r²SCAN": 0.15, "PBEsol": 0.14}], "agreement": {"margin": 0.02, "all methods": {"on_each_member's_sign": {"agree": 4, "disagree": 0}, "on_each_pair's_order": {"agree": 4, "disagree": 0, "too_close_to_tell": 2}}, "LAK against HSE06": {"on_each_member's_sign": {"agree": 4, "disagree": 0}, "on_each_pair's_order": {"agree": 5, "disagree": 0, "too_close_to_tell": 1}, "mean_difference": 0.0, "mean_absolute_difference_as_percent_of_the_mean_size": 0.0, "mean_absolute_difference_in_changes_between_members_as_percent_of_their_mean_size": 0.0}, "r²SCAN against HSE06": {"on_each_member's_sign": {"agree": 4, "disagree": 0}, "on_each_pair's_order": {"agree": 5, "disagree": 0, "too_close_to_tell": 1}, "mean_difference": 0.005, "mean_absolute_difference_as_percent_of_the_mean_size": 5.7, "mean_absolute_difference_in_changes_between_members_as_percent_of_their_mean_size": 5.2}, "PBEsol against HSE06": {"on_each_member's_sign": {"agree": 4, "disagree": 0}, "on_each_pair's_order": {"agree": 4, "disagree": 0, "too_close_to_tell": 2}, "mean_difference": 0.01, "mean_absolute_difference_as_percent_of_the_mean_size": 17.1, "mean_absolute_difference_in_changes_between_members_as_percent_of_their_mean_size": 18.2}}}]}